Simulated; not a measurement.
{"film": "amorphous Ga–Zn oxide (Ga:Zn = 5:1)", "defect": "an added O₂ molecule", "series": "O₂ molecules in amorphous Ga–Zn oxide (Ga:Zn = 5:1), from site to site", "method": "Plane-wave PAW DFT in our DFT code, at the one k-point (¼, ¼, ¼) and at the film's own fixed lattice. r²SCAN found the structures, with the middle of a smooth cutoff at 330 eV in the searches and then at 540 eV. HSE06, DD-PBE0 and HISS are single points at those structures, at 510 eV. DD-PBE0 has 1/ε∞ = 0.309 of exact exchange, by the film's calculated ε∞, and HISS is a double range-separated hybrid. An even number of electrons was relaxed without spin, and then tested for a lower magnetic state in r²SCAN, but not in the hybrids. \"HSE06, relaxed\" is no single point, but has each structure converged again in HSE06. At each charge DFT relaxed starting structures about the site. Where a first round of those gave a form of the wanted sort, with an even number of electrons, a learned potential proposed more. The lowest form of that sort was taken, which needn't be the lowest in the cell. Where hops were searched, it then settled, step by step, into any lower minimum that it reaches with its charge kept, either over less than 0.2 eV or, if that minimum is no hop away, by a way no higher than its lowest hop. The film wasn't annealed about it. The two added O stay bonded: as a molecule at 0, a superoxide at −1 and a peroxide at −2. Unlike other even forms, the molecule was relaxed with spin, as a triplet, and has to keep at least 1.4 of its spin of 2 on its own atoms. Two separate added O may lie lower, and so may the charge −4, as two oxide ions. The first starts lay within about 3.5 Å of the chosen O, and were followed wherever they relaxed to. No dispersion correction was added, which would lower a molecule's energy in the film. Its turning and rattling are treated as harmonic vibrations, which is crude in a wide void. A formation energy has the Fermi level at the same method's conduction edge, counts O from ½O₂ at rest, and has Kumagai and Oba's correction for a charge's images. A level (q/q′) is the Fermi level at which those charges' lowest forms tie. Unless they say otherwise, levels are counted from the same method's conduction edge in the perfect cell, with its atoms at rest, so a positive one is in the band. The valence edge is that cell's highest filled level, and a level under it means that the holes would rather be in the band. Two charges' forms may lie at different places, and what is calculated from both then includes the energy of that move. The edges are from a 2×2×2 mesh through Γ. Electrons that spread over more than a quarter of the atoms are the band's, and give no value. Atoms' charges and spins, lengths and harmonic wavenumbers are r²SCAN's, the last with all but the defect's own atoms held. A free energy adds the ideal gases, those atoms' modes and an O₂'s spin states, less the chosen O's three modes for each O of the film that those atoms include or replace, and no other change in the film's vibrations or edges. To see whether the glass itself had relaxed, each of r²SCAN's forms was undone and relaxed, which can miss a gain. A form one hop away wasn't, and may include one. It's the end of a hop that was recorded, and others may end lower. In, Ga and Zn count as bonded to O, F or N within 2.65, 2.35 and 2.5 Å, and to Cl within 0.35 more. Two anions are bonded within 2.1 Å, or 2.3 with Cl. A metal's count of O leaves out an added O₂. Its bond to O is broken or made if it passes that length by 0.15 Å on both sides. Coordinates are in Å from the middle of the defect's anions, or from the O that has most of a lone hole, as are a form's distances to the chosen site and to other forms. The film's change leaves out any atom that is added or taken out, with its bonds.", "film's_making": "The film is modelled by 8 cubic, periodic and stoichiometric cells of 174 atoms, with no surface and no hydrogen of their own. A learned potential cooled each from a melt, at 10 K/ps from 1,900 to 700 K, at no pressure. r²SCAN relaxed the cells to zero pressure, though a cube keeps a shear stress of about 1 GPa, and aged them: it put a vacancy (neutral, and +2) or a proton at each O, or a hydride beside each metal atom, relaxed, undid that and relaxed again, and kept any form that was over 0.04 eV lower with no O–O or metal–metal bond. A wider search can still find lower ones. A sputtered or ALD film isn't made so, and its structure may differ.", "known_errors": "At 30 sites of ten such defects in three compositions, r²SCAN's search was repeated with up to twice the starts and other random shakes. Of their 55 forms, 51 kept their energy within 0.05 eV. The other four differed by 0.3 to 0.5 eV (20 to 35% of r²SCAN's mean gap), two each way, so a search can miss a lower form. In cells four times as large, relaxed again in r²SCAN at the lower cutoff and with no new search, 55 formation energies moved by 0.13 eV, and 39 levels by 0.12 (root mean squares; both about 9% of that gap). Those of charged added O, of two holes and of two trapped electrons moved by up to 0.5. At the same structures, 16 r²SCAN levels differed in VASP by 0.04 eV, and 47 formation energies by 0.08 (root mean squares; 3 and 6% of that gap). From each method's conduction edge, 27 two-electron levels of added O, and of N, F or Cl in an O's place, lay on average 0.60 eV higher in r²SCAN than in the RPA with G₀W₀'s edge, and 0.42 higher in HSE06 (20 and 14% of G₀W₀'s gap). DD-PBE0's and HISS's differed from the RPA's by 2 and 4% of it (root mean squares).", "lab_check": "No energy or level of this defect in an amorphous film was compared with a measurement, so those and their trends with composition are unchecked. We found no sound measured energy of a peroxide of In, Ga or Zn. In crystals, the enthalpies of making Li₂O₂, SrO₂ and BaO₂ from their metals' oxides and O₂ were compared with measured ones, at 298 K and with r²SCAN's harmonic modes. HSE06's were too high by 0.29 eV for each added O (a root mean square; 49% of their size), which misses our bar of 0.2 eV, DD-PBE0's by 49%, HISS's by 41% and r²SCAN's by 27%. HSE06's changes between metals were off by 17% of the measured changes, within our bar of 50%. HSE06's gap of amorphous InGaZnO₄ is 21% under measured ones, and DD-PBE0's and HISS's are 8 to 9% over.", "cell": {"atoms": "Ga60 Zn12 O102", "side_Å": 12.83, "film's_density_g/cm³": 5.2}, "site": "cell 5, site 137, an O that was chosen beside its cell's widest void", "cell's_gap_eV": {"r²SCAN": 2.24, "HSE06": 3.39, "DD-PBE0": 4.71, "HISS": 4.43, "HSE06, relaxed": 3.41}, "calculated_static_permittivity_in_the_correction": 11.0, "charges": [{"charge": "0", "starting_structures": "28, of which 1 shared their charge with a band, or had another spin on the molecule", "it_is": "a triplet O₂ molecule", "bonds": ["O–O at 1.212 Å"], "its_anions": [{"atom": "O", "its_metals_(and_how_many_O_each_has)": "none", "Bader_charge_e": -0.02, "spin": 0.96}, {"atom": "O", "its_metals_(and_how_many_O_each_has)": "none", "Bader_charge_e": -0.11, "spin": 0.85}], "from_the_chosen_site_Å": 2.21, "film's_change": {"furthest_move": "O by 0.48 Å", "bonds_broken": "1 Ga–O and 1 Zn–O", "bonds_made": "2 Ga–O"}, "its_own_atoms'_wavenumbers_cm⁻¹": [1539, 291, 197, 170, 158, 80], "formation_energy_eV": {"r²SCAN": 0.91, "HSE06": 1.34, "DD-PBE0": 1.3, "HISS": 1.27, "HSE06, relaxed": 1.33}, "to_add_for_a_free_energy_eV": {"against": "0.2 bar of O₂", "100 °C": 0.65, "250 °C": 0.89}}, {"charge": "−1", "starting_structures": "14, of which 1 shared their charge with a band, or had another spin on the molecule", "it_is": "a superoxide ion", "bonds": ["O–O at 1.326 Å"], "its_anions": [{"atom": "O", "its_metals_(and_how_many_O_each_has)": "Ga at 2.13 Å (4 O)", "Bader_charge_e": -0.3, "spin": 0.55}, {"atom": "O", "its_metals_(and_how_many_O_each_has)": "Ga at 2.04 Å (4 O), Ga at 2.18 Å (4 O)", "Bader_charge_e": -0.51, "spin": 0.34}], "from_the_chosen_site_Å": 3.19, "film's_change": {"furthest_move": "O by 0.72 Å", "move_over_0.5_Å": "2 O", "bonds_broken": "1 Ga–O and 1 Zn–O", "bonds_made": "1 Ga–O"}, "its_own_atoms'_wavenumbers_cm⁻¹": [1168, 500, 344, 299, 225, 184], "highest_filled_Kohn–Sham_level,_where_it's_over_the_valence_edge_and_lies_at_the_defect,_from_the_conduction_edge_eV": {"r²SCAN": -1.55, "HSE06": -2.86, "DD-PBE0": -4.21, "HISS": -3.97, "HSE06, relaxed": -2.7}, "formation_energy_eV": {"r²SCAN": 0.41, "HSE06": 0.52, "DD-PBE0": -0.12, "HISS": -0.2, "HSE06, relaxed": 0.5}, "of_which_the_images'_correction_in_r²SCAN_eV": 0.11, "to_add_for_a_free_energy_eV": {"against": "0.2 bar of O₂", "100 °C": 0.74}}, {"charge": "−2", "starting_structures": "40", "it_is": "a peroxide ion", "bonds": ["O–O at 1.477 Å"], "its_anions": [{"atom": "O", "its_metals_(and_how_many_O_each_has)": "Ga at 1.86 Å (3 O), Ga at 2.19 Å (4 O)", "Bader_charge_e": -0.73}, {"atom": "O", "its_metals_(and_how_many_O_each_has)": "Ga at 2.07 Å (4 O), Ga at 2.20 Å (4 O)", "Bader_charge_e": -0.68}], "from_the_chosen_site_Å": 2.66, "film's_change": {"furthest_move": "O by 1.48 Å", "move_over_0.5_Å": "7 O, 4 Ga and 1 Zn", "bonds_broken": "2 Ga–O and 3 Zn–O", "bonds_made": "5 Ga–O and 2 Zn–O"}, "its_own_atoms'_wavenumbers_cm⁻¹": [890, 559, 412, 321, 261, 228], "highest_filled_Kohn–Sham_level,_where_it's_over_the_valence_edge_and_lies_at_the_defect,_from_the_conduction_edge_eV": {"r²SCAN": -1.59, "HSE06": -2.83, "DD-PBE0": -4.16, "HISS": -3.91, "HSE06, relaxed": -2.69}, "formation_energy_eV": {"r²SCAN": -0.51, "HSE06": -0.59, "DD-PBE0": -1.71, "HISS": -1.57, "HSE06, relaxed": -0.61}, "of_which_the_images'_correction_in_r²SCAN_eV": 0.43, "to_add_for_a_free_energy_eV": {"against": "0.2 bar of O₂"}}], "between_the_charges'_forms_in_r²SCAN_Å": {"0 and −1": 2.1, "0 and −2": 1.2, "−1 and −2": 1.4}, "levels_from_the_conduction_edge_eV": {"(0/−2)": {"r²SCAN": -0.71, "HSE06": -0.96, "DD-PBE0": -1.5, "HISS": -1.42, "HSE06, relaxed": -0.97}, "(0/−1)": {"r²SCAN": -0.5, "HSE06": -0.82, "DD-PBE0": -1.42, "HISS": -1.46, "HSE06, relaxed": -0.83}, "(−1/−2)": {"r²SCAN": -0.93, "HSE06": -1.11, "DD-PBE0": -1.59, "HISS": -1.38, "HSE06, relaxed": -1.12}}, "correlation_energy_U,_the_second_electron's_level_less_the_first's_eV": {"r²SCAN": -0.42, "HSE06": -0.29, "DD-PBE0": -0.17, "HISS": 0.09, "HSE06, relaxed": -0.29}, "stablest_of_these_charges_at_the_conduction_edge,_before_any_hop": {"r²SCAN": "−2", "HSE06": "−2", "DD-PBE0": "−2", "HISS": "−2", "HSE06, relaxed": "−2"}, "those_methods_agree_on_it": true, "note_on_the_runs": "A run of rough relaxations has up to four, with the time of all and the steps of the longest.", "run_times": ["rough r²SCAN relaxations of a search, in our DFT code, 7 runs (176 atoms): 451 to 2,383 s each on 8 vCPUs (AMD EPYC, Intel Xeon).", "rough r²SCAN relaxations of a search, in our DFT code, 30 runs (174 to 176 atoms): 72 to 2,866 s each on 4 vCPUs (AMD EPYC, Intel Xeon).", "relaxations with a learned potential, and not DFT, 2 runs (176 atoms): 9 to 12 s each on one shared H100.", "r²SCAN relaxation and single point, in our DFT code (176 atoms): 564 s on 16 vCPUs (AMD EPYC).", "single points in HSE06, DD-PBE0, HISS, with the search for lower states, in our DFT code, 4 runs (174 to 176 atoms): 39 to 219 s each on one H100.", "HSE06 relaxation and single point, in our DFT code, 4 runs (174 to 176 atoms): 22 to 88 s each on one H100.", "r²SCAN force constants by finite differences, in our DFT code, 4 runs (174 to 176 atoms): 405 to 911 s each on 8 vCPUs (AMD EPYC, Intel Xeon).", "r²SCAN relaxation and single point, in our DFT code, 6 runs (174 to 176 atoms): 148 to 600 s each on 8 vCPUs (AMD EPYC, Intel Xeon).", "the molecule O₂ in each method, in our DFT code (2 atoms): 44 s on one H200.", "single points in r²SCAN, HSE06, DD-PBE0, HISS, with the search for lower states, in our DFT code (174 atoms): 126 s on one H100.", "single points in HSE06, with the search for lower states, in our DFT code (174 atoms): 47 s on one H100."]}